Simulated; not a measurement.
{"formula": "Ti4Zn3Sn", "space_group": "Pmma", "property": "relaxed structure and formation energy", "method": {"name": "r²SCAN", "program": "dft", "known_error": "On alloys and other crystals with few anions or none in our tests, it missed measured formation enthalpies by 0.05 eV per atom and volumes by 1.5% on average. Its competing phases and elements may have used any of our builds. Put on one zero, their energies agreed within 0.13 meV per atom in nine of ten, but about one magnetic run in fifty ended in another state."}, "notes": ["A learned potential took the relaxation's first steps, and DFT finished it. No distortion of lower symmetry was looked for, except any that an order of spins or orbitals brings, so the crystal may be unstable against one.", "The values with spin–orbit coupling rest on a further run, with no atom moved and the spins started along c. All the others leave it out.", "The hull is built from a list of measured and predicted phases of these elements, in the same method. Most of those were relaxed by a learned potential and then loosely by DFT, which in a few left the potential's cell as it was.", "In our tests the cohesive energies of 22 transition metals missed by 0.4 eV per atom on average, and a compound carries its elements' errors in proportion.", "The states at the Fermi level are averaged over about 0.1 eV.", "A label such as Ti1 counts that element's sites, in the structure's order.", "The formation energy is relative to ω-Ti (lower in r²SCAN than its usual form), hcp Zn and grey Sn.", "Our list of phases has no other structure of this formula, so none was compared.", "r²SCAN puts grey tin, the reference for Sn, about 0.1 eV per atom too far below white tin, the metal (against the real difference in Mehl et al., arXiv:2010.07168). So a metal's formation energy can be about 0.1 eV too high for each Sn atom, as our fit to measured intermetallics also finds, with a wide scatter. That changes its energy above the hull only where elemental Sn is a competing phase.", "r²SCAN can give a metal moments that are too large, or that the real one lacks, and can choose the wrong order."], "structure": {"cell": {"a": 9.246, "b": 5.743, "c": 4.926}, "sites": [["Ti", "4g", 0, 0.237, 0], ["Ti", "4k", 0.25, 0.2375, 0.3259], ["Zn", "2c", 0, 0, 0.5], ["Zn", "2e", 0.25, 0, 0.825], ["Zn", "2f", 0.25, 0.5, 0.845], ["Sn", "2d", 0, 0.5, 0.5]], "relaxed_in": "r²SCAN", "before_relaxation": {"source": "a calculated one from the Alexandria database", "space_group": "Pmma", "cell": {"a": 9.265, "b": 5.821, "c": 4.895}, "sites": [["Ti", "4g", 0, 0.2399, 0], ["Ti", "4k", 0.25, 0.2393, 0.3403], ["Zn", "2c", 0, 0, 0.5], ["Zn", "2e", 0.25, 0, 0.8375], ["Zn", "2f", 0.25, 0.5, 0.8567], ["Sn", "2d", 0, 0.5, 0.5]]}}, "values": {"formation_energy_eV_per_atom": -0.275, "energy_above_hull_meV_per_atom": 52, "cohesive_energy_eV_per_atom": 3.58, "band_gap_eV": 0.0, "states_at_fermi_level_per_eV_per_atom": 0.46, "unenhanced_sommerfeld_coefficient_mJ_per_K2_per_mol_of_atoms": 1.09, "density_g_per_cm3": 6.43, "volume_Å3_per_atom": 16.35, "magnetic_order": "antiferromagnetic", "kind_of_order_is_decided_in_this_method": true, "net_moment_μB_per_formula_unit": 0.0, "formation_energy_with_spin_orbit_eV_per_atom": -0.275, "band_gap_with_spin_orbit_eV": 0.0, "states_at_fermi_level_with_spin_orbit_per_eV_per_atom": 0.46, "dimensions_of_bonding": 3, "is_polar": false, "nearest_neighbours_Å": {"Ti–Ti": 2.72, "Ti–Zn": 2.81, "Zn–Zn": 2.81, "Zn–Sn": 2.87}, "neighbours": {"Ti1": "4 Ti (1 at 2.72, 2 at 2.81 and 1 at 3.02 Å), 6 Zn (2 at 2.81, 2 at 2.82 and 2 at 2.87 Å) and 2 Sn at 2.89 Å [cuboctahedron]", "Ti2": "4 Ti (1 at 2.73, 2 at 2.81 and 1 at 3.02 Å), 6 Zn (2 at 2.81, 3 at 2.82 and 1 at 2.97 Å) and 2 Sn at 2.89 Å [anticuboctahedron]", "Zn1": "2 Zn at 2.81 Å, 8 Ti (4 at 2.81 and 4 at 2.82 Å) and 2 Sn at 2.87 Å [cuboctahedron]", "Zn2": "8 Ti (2 at 2.81 and 6 at 2.82 Å) and 4 Zn (2 at 2.81 and 2 at 2.87 Å) [anticuboctahedron]", "Zn3": "8 Ti (2 at 2.81, 4 at 2.87 and 2 at 2.97 Å), 2 Sn at 2.87 Å and 2 Zn at 2.87 Å [anticuboctahedron]", "Sn": "4 Zn at 2.87 Å and 8 Ti at 2.89 Å [cuboctahedron]"}, "lowest_mixture_of_other_formulas": [{"formula": "TiZn", "space_group": "P4/mmm", "share_of_atoms": 0.5, "formation_energy_eV_per_atom": -0.263, "structure_is_by_analogy": true}, {"formula": "Ti5ZnSn3", "space_group": "P6_3/mcm", "share_of_atoms": 0.375, "formation_energy_eV_per_atom": -0.424, "structure_is_by_analogy": true}, {"formula": "TiZn2", "space_group": "P6_3/mmc", "share_of_atoms": 0.125, "formation_energy_eV_per_atom": -0.29, "structure_is_from": "the Materials Project"}], "energy_above_that_mixture_meV_per_atom": 52}, "run_times": {"relaxation_and_ground_state": ["The learned potential PET-MAD, first guess at the structure, which DFT may not use (16 atoms): 11 s on 4 vCPUs (Intel Xeon).", "r²SCAN single point, 3 runs (16 atoms): from 18 s to 29 s (both of those: 36 k-points, spin-polarised) on 4 vCPUs, summing to 67 s.", "r²SCAN single point, 29 runs (spin-polarised): from 14 s (16 atoms, 192 k-points, light settings) to 1.7 min (32 atoms, 96 k-points, light settings) on 16 vCPUs, summing to 20 min.", "r²SCAN relaxation, 4 runs (spin-polarised, 5 steps): from 20 s to 48 s (both of those: 16 atoms, 144 k-points) on 16 vCPUs (AMD EPYC), summing to 2.1 min.", "r²SCAN single point (32 atoms, 90 k-points, spin-polarised, light settings): 46 s on 16 vCPUs (AMD EPYC).", "r²SCAN single point with band energies (32 atoms, 192 k-points, bands at 102 k-points, spin-polarised): 2.8 min on 16 vCPUs (Intel Xeon).", "r²SCAN single point with density of states (32 atoms, 48 k-points, 384-point k-mesh for the density of states, spin-polarised): 46 s on 16 vCPUs (AMD EPYC).", "r²SCAN+SOC single point with density of states (32 atoms, 48 k-points, 384-point k-mesh for the density of states): 3.9 min on 16 vCPUs (Intel Xeon).", "Together these used 8.1 vCPU-hours."]}}